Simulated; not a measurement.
{"series": "V on Ga's site in β-Ga2O3, at each charge, as a scatterer of heat", "what_changes": "the charge", "about": "These values are gathered from the members' own records, and the series may have further members that aren't given here. A pair of members is compared in the methods that have both. The methods disagree on it if two put it in opposite orders, each by more than any stated margin, and it's otherwise too close to tell if one is within that margin. Signs are counted likewise. A percentage is null where the mean size is within the margin. Agreement between methods doesn't show that they're right.", "quantities": [{"quantity": "the thermal resistivity that 1e20 defects per cm³ add at 300 K, in m K/kW", "methods_and_checks": ["Each value is from VASP's force constants in that method, our T-matrix for one defect, and phono3py's Boltzmann equation, with our own sum over the three lowest branches. HSE06 and PBEsol take part of their force constants from r²SCAN, so the three aren't independent. Scattering by free carriers is left out, and for dopants that give them the measured added resistivity is typically four times r²SCAN's. For other impurities r²SCAN's is typically off by a factor of 1.6, either way. Both missed our pass mark of 1.5. Defects nearly always lower the conductivity, so the tally of signs says little here."], "members": [{"member": "a charge of +2", "note": "It's at 4i (0.3412, 0, 0.1853).", "r²SCAN": 12.0, "HSE06": 15.1, "PBEsol": 13.8}, {"member": "a charge of 0", "note": "It's at 4i (0.3412, 0, 0.1853).", "r²SCAN": 1.08, "PBEsol": 1.35}], "agreement": {"all methods": {"on_each_member's_sign": {"agree": 2, "disagree": 0}, "on_each_pair's_order": {"agree": 1, "disagree": 0}}, "PBEsol against r²SCAN": {"on_each_member's_sign": {"agree": 2, "disagree": 0}, "on_each_pair's_order": {"agree": 1, "disagree": 0}, "mean_difference": 1.04, "mean_absolute_difference_as_percent_of_the_mean_size": 15.8, "mean_absolute_difference_in_changes_between_members_as_percent_of_their_mean_size": 14.0}}}, {"quantity": "the fall in the conductivity, as a mean over directions, at 300 K with 1e20 defects per cm³, in per cent", "methods_and_checks": ["Each value is from VASP's force constants in that method, our T-matrix for one defect, and phono3py's Boltzmann equation, with our own sum over the three lowest branches. HSE06 and PBEsol take part of their force constants from r²SCAN, so the three aren't independent. Scattering by free carriers is left out, and for dopants that give them the measured added resistivity is typically four times r²SCAN's. For other impurities r²SCAN's is typically off by a factor of 1.6, either way. Both missed our pass mark of 1.5. Defects nearly always lower the conductivity, so the tally of signs says little here."], "members": [{"member": "a charge of +2", "note": "It's at 4i (0.3412, 0, 0.1853).", "r²SCAN": 18.6, "HSE06": 19.9, "PBEsol": 19.1}, {"member": "a charge of 0", "note": "It's at 4i (0.3412, 0, 0.1853).", "r²SCAN": 2.0, "PBEsol": 2.3}], "agreement": {"margin": 1.0, "all methods": {"on_each_member's_sign": {"agree": 2, "disagree": 0}, "on_each_pair's_order": {"agree": 1, "disagree": 0}}, "PBEsol against r²SCAN": {"on_each_member's_sign": {"agree": 2, "disagree": 0}, "on_each_pair's_order": {"agree": 1, "disagree": 0}, "mean_difference": 0.4, "mean_absolute_difference_as_percent_of_the_mean_size": 3.9, "mean_absolute_difference_in_changes_between_members_as_percent_of_their_mean_size": 1.2}}}, {"quantity": "the guest's mean stiffness against being moved alone, as a change in per cent from that of the atom that it replaces", "methods_and_checks": ["Each value is from VASP's force constants in that method, our T-matrix for one defect, and phono3py's Boltzmann equation, with our own sum over the three lowest branches. HSE06 and PBEsol take part of their force constants from r²SCAN, so the three aren't independent. Scattering by free carriers is left out, and for dopants that give them the measured added resistivity is typically four times r²SCAN's. For other impurities r²SCAN's is typically off by a factor of 1.6, either way. Both missed our pass mark of 1.5."], "members": [{"member": "a charge of +2", "note": "It's at 4i (0.3412, 0, 0.1853).", "r²SCAN": 63.0, "HSE06": 86.0, "PBEsol": 69.0}, {"member": "a charge of 0", "note": "It's at 4i (0.3412, 0, 0.1853).", "r²SCAN": 20.0, "PBEsol": 26.0}], "agreement": {"margin": 2.0, "all methods": {"on_each_member's_sign": {"agree": 2, "disagree": 0}, "on_each_pair's_order": {"agree": 1, "disagree": 0}}, "PBEsol against r²SCAN": {"on_each_member's_sign": {"agree": 2, "disagree": 0}, "on_each_pair's_order": {"agree": 1, "disagree": 0}, "mean_difference": 6.0, "mean_absolute_difference_as_percent_of_the_mean_size": 14.5, "mean_absolute_difference_in_changes_between_members_as_percent_of_their_mean_size": 0.0}}}]}